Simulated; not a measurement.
{"formula": "NaPO3NH3", "space_group": "P6_3", "property": "spontaneous polarisation and its reversal", "method": {"name": "r²SCAN, by the Berry phase along a path from a relaxed non-polar structure, at 0 K", "program": "The DFT code, with our own scripts for that structure, the path, the branch and the barrier", "known_error": "No measurement tests this route's polarisation, but those of 22 ferroelectric phases were typically 28% from the measured ones in our tests."}, "notes": ["The polarisation by this route is the change from the reference, a non-polar structure halfway to the reversed crystal, on the one branch that the Berry phase follows over 7 points of a path from there to the crystal, which are interpolated and not relaxed. It is the charge that this route carries, and one that moves other atoms, or turns whole molecules, can give another size or the opposite sign.", "Protons move on this route. One that turns whole molecules or groups right over isn't tried, and may be far easier, with a polarisation of another size or the opposite sign.", "The reference was relaxed with its symmetry held, and is given with its own axes, origin and order of sites.", "The shifts of the crystal's sites run from the reference to the crystal, and are measured from the mean of the O atoms.", "The reference is the top of the path. Another route could be easier.", "The ideal field comes from the path's steepest slope of the energy against the polarisation, with the whole crystal turning over at once. Real crystals switch at far lower fields, by moving the walls between domains, if they don't break down first.", "The remaining notes are on the crystal's structure and ground state.", "The gap in r²SCAN is typically 20 to 30% too narrow, by our tests."], "caution": "Some of these results are doubtful; see the notes after them.", "structure": {"cell": {"a": 5.743, "c": 5.995}, "sites": [["Na", "2a", 0, 0, 0], ["P", "2b", "1/3", "2/3", 0.1901], ["O", "6c", 0.1495, 0.3739, 0.2485], ["N", "2b", "1/3", "2/3", 0.8923], ["H", "6c", 0.1549, 0.6473, 0.8314]], "relaxed_in": "r²SCAN", "starting_structure": "a calculated one from the Materials Project"}, "values": {"spontaneous_polarisation_μC_per_cm2": null, "switching_barrier_upper_bound_meV_per_atom": 185, "polar_well_depth_upper_bound_meV_per_atom": 185, "ideal_switching_field_upper_bound_MV_per_cm": 132, "polarisation_by_this_route_μC_per_cm2": 43.7, "its_components_along_the_axes_μC_per_cm2": {"c": -43.7}, "quanta_between_branches_μC_per_cm2": {"c": 56.1}, "shifts_along_the_polarisation_Å": {"Na": -0.01, "P": 0.35, "O": 0.0, "N": -0.86, "H": -0.5}, "reference_band_gap_eV": 3.92, "reference_energy_above_the_crystal_meV_per_atom": 185, "reference_structure": {"space_group": "P6_3/m", "cell": {"a": 5.977, "c": 5.392}, "sites": [["Na", "2b", 0, 0, 0], ["P", "2c", "1/3", "2/3", 0.25], ["O", "6h", 0.1825, 0.3789, 0.25], ["N", "2d", "2/3", "1/3", 0.25], ["H", "6h", 0.5, 0.1638, 0.25]]}}, "ground_state": {"method": "r²SCAN", "program": "dft", "energy_above_hull_meV_per_atom": 0, "magnetic_order": "none"}, "notes_on_the_results": {"notes": ["The polarisation is given as this route's and not as the crystal's, since the route breaks covalent bonds of N and P, and so doesn't show that a field could reverse the crystal.", "The path has a gap at every point that was calculated.", "Another reference, in space group P6_3/mmc, lies 196 meV per atom above the crystal. Its unrelaxed path's barrier is 196 meV per atom. It gives the same polarisation."]}, "run_times": {"this_property": ["r²SCAN relaxation, 4 runs (18 atoms): from 9 s (80 k-points, 2 steps) to 15 s (4×4×4 k-mesh, 9 steps) on 4 vCPUs (AMD EPYC), summing to 47 s.", "r²SCAN relaxation, 2 runs (18 atoms, 2 steps): 6 s (7×7×7 k-mesh) and 6 s (252 k-points) on 16 vCPUs (AMD EPYC).", "r²SCAN single point with band energies (18 atoms, 80 k-points, bands at 73 k-points): 9 s on 16 vCPUs (AMD EPYC).", "r²SCAN single point with band energies, 3 runs (18 atoms, 80 k-points): from 8 s (bands at 3 k-points) to 13 s (bands at 60 k-points) on 4 vCPUs, summing to 31 s.", "r²SCAN single point with Berry-phase polarisation, 13 runs (18 atoms, 5×5×5 k-mesh): 14 to 26 s each on 4 vCPUs, summing to 3.9 min.", "Together these used 26 vCPU-minutes."]}}